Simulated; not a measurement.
{"formula": "Be3Al2Si6O18", "space_group": "P6/mcc", "property": "band gap under pressure", "method": {"name": "r²SCAN, from cells of slightly less and more volume with the shape and atoms relaxed, at 0 K", "program": "dft", "known_error": "In our tests of r²SCAN on nine mostly stiff crystals without moments, the gap's dE/d ln V was on average 1.0 eV from the measured one and its dE/dP 7 meV per GPa, though a soft crystal's error per GPa can be many times that."}, "notes": ["The remaining notes are on the crystal's structure and ground state.", "The gap in r²SCAN is typically 20 to 30% too narrow, by our tests."], "values": {"gap_slope_with_pressure_meV_per_GPa": 25.4, "gap_slope_with_log_volume_eV": -4.72, "least_direct_gap_slope_with_log_volume_eV": -4.85, "hydrostatic_bulk_modulus_GPa": 186}, "measured": ["Measured: bulk modulus 181.09 GPa (beryl, single crystal, 298 K, adiabatic, sample of density 2.698 g/cm3, Hill average from single-crystal elastic constants, ultrasonic pulse).", "Measured: bulk modulus 176.57 GPa (beryl, single crystal, 298 K, adiabatic, sample of density 2.724 g/cm3, Hill average from single-crystal elastic constants, ultrasonic pulse).", "Measured: bulk modulus 176 GPa (beryl, single crystal, 298 K, adiabatic)."], "structure": {"cell": {"a": 9.215, "c": 9.212}, "sites": [["Be", "6f", 0.5, 0, 0.25], ["Al", "4c", "1/3", "2/3", 0.25], ["Si", "12l", 0.1157, 0.3881, 0], ["O", "12l", 0.0738, 0.7633, 0], ["O", "24m", 0.1453, 0.4991, 0.1454]], "relaxed_in": "r²SCAN", "starting_structure": "a measured one from the Crystallography Open Database"}, "ground_state": {"method": "r²SCAN", "program": "dft", "energy_above_hull_meV_per_atom": 0, "band_gap_eV": 6.14, "magnetic_order": "none"}, "notes_on_the_results": {"notes": ["With 2% less and more volume (steps of 0.02 in ln V), and the shape and atoms relaxed, the pressure changes by +3.86 and −3.57 GPa, which is a bulk modulus of 186 GPa. Each 1% of volume changes a by 0.32% and c by 0.37%.", "The r²SCAN gap changes by +91 meV when squeezed and by −98 meV when stretched, so dE/d ln V is −4.72 eV and dE/dP is 25.4 meV per GPa.", "The least direct gap changes by +93 meV when squeezed and by −101 meV when stretched, so its dE/d ln V is −4.85 eV and its dE/dP is 26.1 meV per GPa."]}, "run_times": {"this_property": ["r²SCAN relaxation in a fixed cell, 5 runs (58 atoms, 4×4×4 k-mesh): from 15 s (1 step) to 29 s (5 steps) on 16 vCPUs (AMD EPYC), summing to 1.9 min.", "r²SCAN single point with band energies, 3 runs (58 atoms, 3×3×3 k-mesh, bands at 19 k-points): 15 to 21 s each on 16 vCPUs (AMD EPYC), summing to 51 s.", "Together these used 44 vCPU-minutes."]}}